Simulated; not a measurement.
{"material": "Fm-3m ZrN(100) on Cmcm ZrSi(111)", "family": "joints between two conductors", "design": {"substrate": "ZrSi", "film": "ZrN", "fit": 1}, "method": "One abrupt interface between two stoichiometric slabs in vacuum, at 0 K, with the film strained to the substrate. Indices are on the axes of each space group's standard setting. Each crystal was relaxed beforehand in r²SCAN+rVV10 in VASP. The learned potential PET-MAD ranked its faces and endings, and with D3 chose the arrangement, and but for magnetic metals and some other magnets set the film's thinning and inner displacements and each slab's far face, which DFT holds as they are. r²SCAN+rVV10 in our DFT code (PAW, 480 eV, dipole correction) relaxed up to 6 Å on each side of the interface, and the same atoms of each slab alone, for up to three pairs of endings. The values are those of the pair with the highest work of separation less the cost of its two cuts, which is the potential's less what the bare slabs gain in DFT.", "check_against_measurements": {"summary": "The works were compared with published values for 30 pairs. The 6 pairs of solid elements, whose values rest on estimated surface energies, were 0.27 J/m² off (root mean square), but the 24 of a metal on a carbide, nitride or boride, mostly measured as liquid drops and then raised by 28% (the median by which the solid metals' calculated surface energies exceed their liquids' measured surface tensions), were 1.3 J/m² too high on average, and their differences hardly beat predicting none (1.15 against 1.26 J/m²). The work functions of 41 faces, nearly all of elements, were 0.31 eV off, and 0.11 eV too low on average. Works between other compounds, and the distance, are unchecked. About a fifth of the library was added after this comparison: most of its magnets, ordered alloys and semimetals, every crystal of over 24 atoms, and those with Pr, Nd or a noble gas.", "properties": {"work of separation": {"bar": "missed, with an error in a change of 1.18 J/m², against a bar of 0.45 and 1.44 for predicting no change", "least_change_taken_as_resolved": "1.45 J/m²"}, "contact potential": {"bar": "missed, with an error in a change of 0.41 eV, against a bar of 0.30 and 0.82 for predicting no change", "least_change_taken_as_resolved": "0.45 eV"}}}, "warnings": ["Nothing tests how far the two crystals would react in time, or whether this interface could be grown. Other faces, endings or oxygen contents can give very different values."], "substrate": {"formula": "ZrSi", "space_group": "Cmcm", "lattice_lengths_A": [3.763, 9.933, 3.751], "face": "(111)", "cells_in_the_ending": 1, "outer_planes_before_relaxing": "ZrSi, ZrSi at 0.8 Å, ZrSi at 2.7 Å", "on_the_relaxed_bare_face": "each element's outermost atom lies at a depth of 0.0 Å for Si and 0.4 Å for Zr", "bare_work_function_eV": 4.2}, "film": {"formula": "ZrN", "space_group": "Fm-3m", "lattice_lengths_A": [4.58, 4.58, 4.58], "face": "(100)", "cells_in_the_ending": 1, "outer_planes_before_relaxing": "ZrN, ZrN at 2.3 Å", "on_the_relaxed_bare_face": "each element's outermost atom lies at a depth of 0.0 Å for N and 0.2 Å for Zr", "note": "The lattice lengths are the unstrained crystal's, and the bare levels the strained film's.", "bare_work_function_eV": 2.16}, "fit": "8 cells of ZrN(100) on 3 of ZrSi(111), with [01-1] along [11-2], in 81.9 Å² and 156 atoms; the film is strained by +0.4% and −2.7% in the plane and +0.6% along its normal", "values": {"work_of_separation_J_per_m2": 2.14, "shortest_distance_across_A": 2.41, "contact_potential_eV": -2.04}, "standard_errors": {}, "definitions": {"work_of_separation_J_per_m2": "The energy to part the interface into two relaxed slabs, with the film still strained.", "shortest_distance_across_A": "The shortest distance between an atom of the substrate and one of the film.", "contact_potential_eV": "The film's work function less the substrate's, on the bare faces that join."}, "search": ["the learned potential PET-MAD, with D3's dispersion, relaxed 32 placings, and has a work of separation of 2.17 J/m² for this one", "ZrSi ends, before relaxing and in one cell of its face, in ZrSi, ZrSi at 0.8 Å, ZrSi at 2.7 Å", "ZrN ends, before relaxing and in one cell of its face, in ZrN, ZrN at 2.3 Å"], "other_endings": [], "bonding": "shortest distance across 2.41 Å (N–Zr, the film's atom first); contacts within 1.17 times their covalent radii and 0.7 Å of both atoms' shortest: N–Zr 4.9 per nm² at 2.41–2.82 Å, Zr–Si 8.5 per nm² at 2.60–3.22 Å, Zr–Zr 9.8 per nm² at 3.13–3.62 Å", "structure": {"cell_A": [[-3.978, 5.143, 0.0], [-11.955, -5.143, 0.0], [0.0, 0.0, 38.4]], "symbols": "Si Zr Zr Si Si Zr Zr Si Si Zr Zr Si Si Zr Zr Si Si Zr Zr Si Si Zr Zr Si Si Zr Zr Si Si Zr Zr Si Si Zr Zr Si Si Zr Zr Si Si Zr Zr Si Si Zr Zr Si Si Zr Zr Si Si Zr Zr Si Si Zr Zr Si Zr N Zr N Zr N Zr N Zr N Zr N Zr N Zr N Zr N Zr N Zr N Zr N Zr N Zr N Zr N Zr N Zr N Zr N Zr N Zr N Zr N Zr N Zr N Zr N Zr N Zr N Zr N Zr N Zr N Zr N Zr N Zr N Zr N Zr N Zr N Zr N Zr N Zr N Zr N Zr N Zr N Zr N Zr N Zr N Zr N Zr N Zr N Zr N", "substrate_atoms": 60, "positions_from_the_learned_potential_A": [[-1.19, -0.32, 6.65], [-5.26, 2.16, 7.02], [-3.94, -0.92, 7.51], [-7.95, 1.48, 7.41], [-6.58, 2.44, 9.31], [-1.29, -0.28, 9.47], [-9.29, 1.77, 9.99], [-4.04, -0.95, 10.19], [-7.9, 0.01, 11.86], [-6.6, 2.41, 12.03], [-5.33, -0.66, 12.57], [-9.34, 1.75, 12.74], [-7.94, 2.71, 14.46], [-7.97, -0.02, 14.6], [-5.36, 2.04, 15.06], [-5.39, -0.69, 15.29], [-9.24, 0.27, 17.03], [-8.04, 2.65, 17.29], [-1.5, -0.45, 17.67], [-5.36, 2.08, 17.65], [-11.82, -0.32, 6.65], [-11.91, -2.99, 7.02], [-14.56, -0.92, 7.51], [-2.64, 1.48, 7.41], [-13.22, -2.7, 9.31], [-11.91, -0.28, 9.47], [-3.98, 1.77, 9.99], [-14.66, -0.95, 10.19], [-2.59, 0.01, 11.86], [-13.25, -2.73, 12.03], [-4.0, 4.48, 12.57], [-4.03, 1.75, 12.74], [-2.6, 2.73, 14.39], [-2.67, -0.02, 14.61], [-11.98, -3.11, 15.14], [-4.05, 4.46, 15.3], [-3.98, 0.25, 17.07], [-2.69, 2.69, 17.03], [-11.9, -0.28, 17.68], [-12.13, -3.06, 17.83], [-6.5, -0.32, 6.65], [-10.57, 2.16, 7.02], [-9.25, -0.92, 7.51], [-9.29, -3.66, 7.41], [-7.91, -2.7, 9.31], [-6.6, -0.28, 9.47], [-10.62, -3.37, 9.99], [-9.35, -0.95, 10.19], [-13.21, 0.01, 11.86], [-7.94, -2.73, 12.03], [-10.64, -0.66, 12.57], [-10.68, -3.4, 12.74], [-9.27, -2.44, 14.49], [-13.3, -0.0, 14.66], [-10.67, 2.03, 15.03], [-10.7, -0.7, 15.31], [-14.6, 0.26, 17.28], [-9.32, -2.4, 17.47], [-6.64, -0.29, 17.68], [-10.69, 2.14, 17.55], [-8.52, 2.38, 31.54], [-4.29, -0.51, 31.75], [-6.28, 2.06, 29.35], [-8.52, 2.38, 29.38], [-8.52, 2.38, 27.06], [-8.77, 0.13, 27.06], [-6.28, 2.06, 24.76], [-8.52, 2.38, 24.76], [-8.52, 2.39, 22.4], [-6.29, 2.06, 22.41], [-6.29, 2.09, 20.11], [-8.49, 2.42, 20.08], [-6.53, -0.19, 31.54], [-6.28, 2.06, 31.75], [-4.29, -0.51, 29.35], [-6.53, -0.19, 29.38], [-6.53, -0.19, 27.06], [-6.78, -2.44, 27.06], [-4.29, -0.51, 24.76], [-6.53, -0.19, 24.76], [-6.55, -0.19, 22.39], [-4.3, -0.52, 22.35], [-4.24, -0.43, 19.96], [-6.56, -0.2, 20.03], [-9.02, -2.12, 31.54], [-8.77, 0.13, 31.75], [-6.79, -2.44, 29.35], [-9.02, -2.12, 29.38], [-9.02, -2.12, 27.06], [-13.25, 0.78, 27.06], [-6.78, -2.44, 24.76], [-9.02, -2.12, 24.76], [-9.01, -2.09, 22.46], [-6.78, -2.44, 22.4], [-6.82, -2.46, 20.08], [-9.08, -2.14, 20.07], [-11.01, 0.45, 31.54], [-6.78, -2.44, 31.75], [-8.77, 0.13, 29.35], [-11.01, 0.45, 29.38], [-11.01, 0.45, 27.06], [-11.26, -1.8, 27.06], [-8.77, 0.13, 24.76], [-11.01, 0.45, 24.76], [-10.99, 0.46, 22.44], [-8.77, 0.14, 22.34], [-8.87, 0.14, 19.88], [-11.09, 0.38, 20.12], [-11.52, -4.05, 31.54], [-11.26, -1.8, 31.75], [-13.26, 0.77, 29.35], [-11.52, -4.05, 29.38], [-11.52, -4.05, 27.06], [-3.79, 3.99, 27.06], [-13.25, 0.78, 24.76], [-11.52, -4.05, 24.76], [-11.52, -4.05, 22.55], [-13.24, 0.78, 22.47], [-13.32, 0.77, 20.26], [-11.49, -4.1, 20.4], [-13.51, -1.47, 31.54], [-13.25, 0.78, 31.75], [-11.27, -1.8, 29.35], [-13.5, -1.48, 29.38], [-13.51, -1.47, 27.06], [-1.8, 1.42, 27.06], [-11.26, -1.8, 24.76], [-13.51, -1.47, 24.76], [-13.51, -1.48, 22.52], [-11.26, -1.79, 22.48], [-11.27, -1.87, 20.25], [-13.52, -1.45, 20.28], [-2.05, -0.83, 31.54], [-1.8, 1.42, 31.75], [-3.79, 3.99, 29.35], [-2.05, -0.83, 29.38], [-2.05, -0.83, 27.06], [-6.28, 2.06, 27.06], [-3.79, 3.99, 24.76], [-2.05, -0.83, 24.76], [-2.07, -0.83, 22.44], [-3.8, 3.98, 22.43], [-3.74, 3.97, 20.18], [-1.99, -0.76, 20.09], [-4.04, 1.74, 31.54], [-3.79, 3.99, 31.75], [-1.8, 1.42, 29.35], [-4.04, 1.74, 29.38], [-4.04, 1.74, 27.06], [-4.29, -0.51, 27.06], [-1.8, 1.42, 24.76], [-4.04, 1.74, 24.76], [-4.06, 1.72, 22.49], [-1.8, 1.41, 22.45], [-1.76, 1.47, 20.2], [-3.99, 1.75, 20.31]], "relaxed_positions_A": [[-1.19, -0.32, 6.65], [-5.26, 2.16, 7.02], [-3.94, -0.92, 7.51], [-7.95, 1.48, 7.41], [-6.58, 2.44, 9.31], [-1.29, -0.28, 9.47], [-9.29, 1.77, 9.99], [-4.04, -0.95, 10.19], [-7.9, 0.01, 11.86], [-6.6, 2.41, 12.03], [-5.33, -0.66, 12.57], [-9.34, 1.75, 12.74], [-7.9, 2.74, 14.42], [-7.95, 0.0, 14.61], [-5.33, 2.08, 15.1], [-5.35, -0.65, 15.3], [-9.19, 0.31, 17.07], [-7.95, 2.72, 17.13], [-1.46, -0.42, 17.7], [-5.32, 2.11, 17.73], [-11.82, -0.32, 6.65], [-11.91, -2.99, 7.02], [-14.56, -0.92, 7.51], [-2.64, 1.48, 7.41], [-13.22, -2.7, 9.31], [-11.91, -0.28, 9.47], [-3.98, 1.77, 9.99], [-14.66, -0.95, 10.19], [-2.59, 0.01, 11.86], [-13.25, -2.73, 12.03], [-4.0, 4.48, 12.57], [-4.03, 1.75, 12.74], [-2.59, 2.75, 14.41], [-2.65, 0.01, 14.62], [-11.98, -3.05, 15.13], [-4.02, 4.52, 15.32], [-3.94, 0.29, 17.13], [-2.65, 2.73, 17.05], [-11.85, -0.22, 17.66], [-12.09, -3.02, 17.84], [-6.5, -0.32, 6.65], [-10.57, 2.16, 7.02], [-9.25, -0.92, 7.51], [-9.29, -3.66, 7.41], [-7.91, -2.7, 9.31], [-6.6, -0.28, 9.47], [-10.62, -3.37, 9.99], [-9.35, -0.95, 10.19], [-13.21, 0.01, 11.86], [-7.94, -2.73, 12.03], [-10.64, -0.66, 12.57], [-10.68, -3.4, 12.74], [-9.25, -2.41, 14.48], [-13.28, 0.03, 14.66], [-10.64, 2.08, 15.07], [-10.67, -0.65, 15.32], [-14.57, 0.29, 17.31], [-9.3, -2.38, 17.4], [-6.62, -0.27, 17.72], [-10.62, 2.18, 17.63], [-8.58, 2.37, 31.63], [-4.34, -0.52, 31.84], [-6.34, 2.05, 29.43], [-8.57, 2.37, 29.46], [-8.58, 2.37, 27.15], [-8.83, 0.12, 27.15], [-6.33, 2.05, 24.84], [-8.58, 2.37, 24.84], [-8.58, 2.37, 22.52], [-6.34, 2.05, 22.48], [-6.36, 2.07, 20.18], [-8.55, 2.4, 20.27], [-6.59, -0.2, 31.63], [-6.33, 2.05, 31.84], [-4.35, -0.53, 29.43], [-6.59, -0.2, 29.46], [-6.59, -0.2, 27.15], [-6.84, -2.45, 27.15], [-4.35, -0.52, 24.84], [-6.59, -0.2, 24.84], [-6.6, -0.2, 22.48], [-4.35, -0.53, 22.43], [-4.29, -0.46, 20.02], [-6.62, -0.2, 20.13], [-9.08, -2.13, 31.63], [-8.83, 0.12, 31.84], [-6.84, -2.45, 29.43], [-9.08, -2.13, 29.46], [-9.08, -2.13, 27.15], [-13.31, 0.76, 27.15], [-6.84, -2.45, 24.84], [-9.08, -2.13, 24.84], [-9.07, -2.11, 22.55], [-6.84, -2.45, 22.47], [-6.89, -2.45, 20.17], [-9.11, -2.14, 20.2], [-11.07, 0.44, 31.63], [-6.84, -2.45, 31.84], [-8.83, 0.12, 29.43], [-11.07, 0.44, 29.46], [-11.07, 0.44, 27.15], [-11.32, -1.81, 27.15], [-8.83, 0.12, 24.84], [-11.07, 0.44, 24.84], [-11.05, 0.44, 22.52], [-8.83, 0.12, 22.41], [-8.91, 0.15, 19.9], [-11.14, 0.37, 20.23], [-11.57, -4.06, 31.63], [-11.32, -1.81, 31.84], [-13.31, 0.76, 29.43], [-11.57, -4.06, 29.46], [-11.57, -4.06, 27.15], [-3.84, 3.98, 27.15], [-13.31, 0.76, 24.84], [-11.57, -4.06, 24.84], [-11.56, -4.06, 22.6], [-13.29, 0.77, 22.51], [-13.37, 0.74, 20.27], [-11.54, -4.11, 20.45], [-13.56, -1.49, 31.63], [-13.31, 0.76, 31.84], [-11.32, -1.81, 29.43], [-13.56, -1.49, 29.46], [-13.56, -1.49, 27.15], [-1.85, 1.4, 27.15], [-11.32, -1.81, 24.84], [-13.56, -1.49, 24.84], [-13.56, -1.49, 22.59], [-11.31, -1.8, 22.53], [-11.31, -1.86, 20.28], [-13.59, -1.49, 20.38], [-2.11, -0.85, 31.63], [-1.85, 1.4, 31.84], [-3.84, 3.97, 29.43], [-2.11, -0.85, 29.46], [-2.11, -0.85, 27.15], [-6.33, 2.05, 27.15], [-3.84, 3.98, 24.84], [-2.11, -0.85, 24.84], [-2.12, -0.84, 22.52], [-3.85, 3.96, 22.51], [-3.81, 3.94, 20.26], [-2.05, -0.78, 20.19], [-4.09, 1.73, 31.63], [-3.84, 3.98, 31.84], [-1.86, 1.4, 29.43], [-4.09, 1.72, 29.46], [-4.09, 1.73, 27.15], [-4.35, -0.52, 27.15], [-1.85, 1.4, 24.84], [-4.09, 1.73, 24.84], [-4.11, 1.7, 22.57], [-1.86, 1.4, 22.52], [-1.81, 1.45, 20.26], [-4.05, 1.72, 20.41]], "largest_force_eV_per_A": 0.05}, "run_times": ["structure search with the learned potential PET-MAD and D3 (156 atoms): 194 s on 16 vCPUs (AMD EPYC).", "r²SCAN+rVV10 relaxation of a slab in our DFT code, 3 runs (60 to 156 atoms): 45 to 322 s each on 16 vCPUs (AMD EPYC).", "r²SCAN+rVV10 single point of a slab in our DFT code (156 atoms): 167 s on 60 vCPUs (AMD EPYC).", "r²SCAN+rVV10 single point of a slab in our DFT code, 2 runs (60 to 96 atoms): 98 to 154 s each on 16 vCPUs (AMD EPYC, Intel Xeon)."]}